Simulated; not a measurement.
{"material": "amorphous Pr₂Si₂O₇ on GaN", "family": "amorphous insulators on GaN and silicon carbide", "design": {"channel": "GaN", "host": "Si", "guest": "Pr", "share": 0.5, "nitrogen": 0}, "what": "one periodic stack of amorphous Pr₂Si₂O₇ and GaN(0001), with two interfaces", "formula": "Ga120Pr20H18N120O79Si20", "method": "Quenched from the melt with the learned potential PET-MAD, and partly relaxed in r²SCAN (our DFT code) with the channel's inner planes held. The barriers use this stack's line-up, HSE06 edges for the channel, and dielectric-dependent PBE0 edges for the vibrating glass. The channel is two mirrored halves, whose backs are capped with hydrogen and face each other across a gap.", "check_against_measurements": {"summary": "Barriers for holes were compared with 18 photoemission values from three groups, mostly of simple oxides on GaN. A change of insulator within one group's values was 0.63 eV off, against 1.03 eV for predicting no change, but among the metal oxides alone it was hardly better than predicting no change. Barriers for electrons failed the same check (1.6 eV off, no better than no change), and oxynitrides, the interface's own dipole and the other properties are unchecked.", "properties": {"barrier for holes": {"bar": "missed, with an error in a change of 0.63 eV, where 0.5 was allowed and predicting no change gives 1.03", "least_change_taken_as_resolved": "0.65 eV"}}, "failed": {"barrier for electrons": "an error in a change of 1.63 eV, against a bar of 0.50 and 1.60 for predicting no change"}}, "known_limit": "Against 12 measured cases on GaN and SiC, ten of this method's conduction edges were within about 0.8 eV, as often high as low. MgO's was about 3 eV too low, and that of an oxide of Al and Ti 1.5 eV too high. So a change in the barrier for electrons between insulators was no better than predicting none. Where our DFT code holds a lanthanide's 4f shell in the core, it uses pslibrary's PAW files with an added f projector. That projector was set by agreement with VASP, so a repeat in VASP isn't wholly independent.", "caveats": ["The learned potential treated Pr as La. DFT has Pr with its 4f shell in the core, so the edges leave out any 4f levels.", "By our own rule, a cell is partly crystallised if its cations' strongest Bragg peak is over half a perfect crystal's. Glassy ones have 0.15 to 0.4 of it, and some lie between.", "The hybrid's gaps of these glasses can miss those of real films by about 2 eV either way. Silica's is 9.9 eV against a measured 8.9 (Afanas'ev and Stesmans, 2000), and MgO's barriers on GaN are 2.3 eV for holes and 0.1 for electrons, against a measured 1.2 and 2.8 (Supardan and colleagues, 2019)."], "against_photoemission": "This very pair wasn't compared. In the check's SiO₂ on GaN, the barrier for holes is within 0.1 eV of the median of 2 series of measurements (whose values span 1.2 eV). This design may miss by another amount.", "quench_ps": 14.1, "partly_crystallised": false, "strongest_bragg_peak_of_the_cations": 0.212, "barriers_ev": {"electrons": 2.531, "holes": 1.079}, "r2scan_gap_at_one_k_point_ev": 2.311, "largest_force_left_ev_angstrom": 0.024, "structure_from_learned_potential": {"lattice_angstrom": [[9.567, 5.524, 0.0], [-9.567, 5.524, 0.0], [0.0, 0.0, 46.511]], "sites_fractional": [["Ga", 0.9997, 0.4992, 0.6028], ["Ga", 0.1687, 0.8328, 0.6026], ["Ga", 0.9969, 0.0006, 0.6029], ["Ga", 0.1676, 0.336, 0.6047], ["Ga", 0.3401, 0.6698, 0.6011], ["Ga", 0.3308, 0.1608, 0.6051], ["Ga", 0.4998, 0.4998, 0.6041], ["Ga", 0.6681, 0.833, 0.5968], ["Ga", 0.5035, 0.0012, 0.6018], ["Ga", 0.6664, 0.336, 0.6033], ["Ga", 0.833, 0.669, 0.6016], ["Ga", 0.8326, 0.1696, 0.6035], ["N", 0.168, 0.6645, 0.5901], ["N", 0.3359, 0.9996, 0.5893], ["N", 0.1664, 0.1671, 0.5912], ["N", 0.3338, 0.4998, 0.5895], ["N", 0.5014, 0.8352, 0.5871], ["N", 0.4965, 0.3293, 0.5908], ["N", 0.6647, 0.6634, 0.5876], ["N", 0.8341, 0.0054, 0.5884], ["N", 0.667, 0.1702, 0.5892], ["N", 0.8346, 0.5027, 0.5895], ["N", 0.0025, 0.8362, 0.5894], ["N", 0.0012, 0.3339, 0.5895], ["Ga", 0.1665, 0.6661, 0.5474], ["Ga", 0.3339, 0.0006, 0.5474], ["Ga", 0.1671, 0.1672, 0.5482], ["Ga", 0.3334, 0.4993, 0.5475], ["Ga", 0.4994, 0.8337, 0.5458], ["Ga", 0.4993, 0.3323, 0.5481], ["Ga", 0.6659, 0.6647, 0.5463], ["Ga", 0.8347, 0.0023, 0.5465], ["Ga", 0.667, 0.1673, 0.5473], ["Ga", 0.8334, 0.5001, 0.5473], ["Ga", 0.0005, 0.834, 0.5473], ["Ga", 0.0005, 0.3333, 0.5476], ["N", 0.0, 0.5, 0.5336], ["N", 0.1667, 0.8333, 0.5336], ["N", 0.0, 0.0, 0.5336], ["N", 0.1667, 0.3333, 0.5336], ["N", 0.3333, 0.6667, 0.5336], ["N", 0.3333, 0.1667, 0.5336], ["N", 0.5, 0.5, 0.5336], ["N", 0.6667, 0.8333, 0.5336], ["N", 0.5, 0.0, 0.5336], ["N", 0.6667, 0.3333, 0.5336], ["N", 0.8333, 0.6667, 0.5336], ["N", 0.8333, 0.1667, 0.5336], ["Ga", 0.0, 0.5, 0.4916], ["Ga", 0.1667, 0.8333, 0.4916], ["Ga", 0.0, 0.0, 0.4916], ["Ga", 0.1667, 0.3333, 0.4916], ["Ga", 0.3333, 0.6667, 0.4916], ["Ga", 0.3333, 0.1667, 0.4916], ["Ga", 0.5, 0.5, 0.4916], ["Ga", 0.6667, 0.8333, 0.4916], ["Ga", 0.5, 0.0, 0.4916], ["Ga", 0.6667, 0.3333, 0.4916], ["Ga", 0.8333, 0.6667, 0.4916], ["Ga", 0.8333, 0.1667, 0.4916], ["N", 0.1667, 0.6667, 0.4778], ["N", 0.3333, 1.0, 0.4778], ["N", 0.1667, 0.1667, 0.4778], ["N", 0.3333, 0.5, 0.4778], ["N", 0.5, 0.8333, 0.4778], ["N", 0.5, 0.3333, 0.4778], ["N", 0.6667, 0.6667, 0.4778], ["N", 0.8333, 1.0, 0.4778], ["N", 0.6667, 0.1667, 0.4778], ["N", 0.8333, 0.5, 0.4778], ["N", 0.0, 0.8333, 0.4778], ["N", 1.0, 0.3333, 0.4778], ["Ga", 0.1667, 0.6667, 0.4357], ["Ga", 0.3333, 1.0, 0.4357], ["Ga", 0.1667, 0.1667, 0.4357], ["Ga", 0.3333, 0.5, 0.4357], ["Ga", 0.5, 0.8333, 0.4357], ["Ga", 0.5, 0.3333, 0.4357], ["Ga", 0.6667, 0.6667, 0.4357], ["Ga", 0.8333, 1.0, 0.4357], ["Ga", 0.6667, 0.1667, 0.4357], ["Ga", 0.8333, 0.5, 0.4357], ["Ga", 0.0, 0.8333, 0.4357], ["Ga", 1.0, 0.3333, 0.4357], ["N", 0.0, 0.5, 0.422], ["N", 0.1667, 0.8333, 0.422], ["N", 0.0, 0.0, 0.422], ["N", 0.1667, 0.3333, 0.422], ["N", 0.3333, 0.6667, 0.422], ["N", 0.3333, 0.1667, 0.422], ["N", 0.5, 0.5, 0.422], ["N", 0.6667, 0.8333, 0.422], ["N", 0.5, 0.0, 0.422], ["N", 0.6667, 0.3333, 0.422], ["N", 0.8333, 0.6667, 0.422], ["N", 0.8333, 0.1667, 0.422], ["Ga", 0.0, 0.5, 0.3799], ["Ga", 0.1667, 0.8333, 0.3799], ["Ga", 0.0, 0.0, 0.3799], ["Ga", 0.1667, 0.3333, 0.3799], ["Ga", 0.3333, 0.6667, 0.3799], ["Ga", 0.3333, 0.1667, 0.3799], ["Ga", 0.5, 0.5, 0.3799], ["Ga", 0.6667, 0.8333, 0.3799], ["Ga", 0.5, 0.0, 0.3799], ["Ga", 0.6667, 0.3333, 0.3799], ["Ga", 0.8333, 0.6667, 0.3799], ["Ga", 0.8333, 0.1667, 0.3799], ["N", 0.1667, 0.6667, 0.3661], ["N", 0.3333, 1.0, 0.3661], ["N", 0.1667, 0.1667, 0.3661], ["N", 0.3333, 0.5, 0.3661], ["N", 0.5, 0.8333, 0.3661], ["N", 0.5, 0.3333, 0.3661], ["N", 0.6667, 0.6667, 0.3661], ["N", 0.8333, 1.0, 0.3661], ["N", 0.6667, 0.1667, 0.3661], ["N", 0.8333, 0.5, 0.3661], ["N", 0.0, 0.8333, 0.3661], ["N", 1.0, 0.3333, 0.3661], ["H", 0.3333, 1.0, 0.3442], ["H", 0.1667, 0.1667, 0.3442], ["H", 0.3333, 0.5, 0.3442], ["H", 0.5, 0.8333, 0.3442], ["H", 0.6667, 0.6667, 0.3442], ["H", 0.6667, 0.1667, 0.3442], ["H", 0.8333, 0.5, 0.3442], ["H", 0.0, 0.8333, 0.3442], ["H", 1.0, 0.3333, 0.3442], ["Ga", 0.9991, 0.4965, 0.0007], ["Ga", 0.1602, 0.8295, 0.0012], ["Ga", 0.9945, 0.9957, 0.0023], ["Ga", 0.165, 0.3332, 0.0026], ["Ga", 0.3309, 0.6672, 0.0027], ["Ga", 0.3271, 0.1641, 0.0011], ["Ga", 0.4979, 0.494, 0.9996], ["Ga", 0.6636, 0.8301, 0.9954], ["Ga", 0.4964, 0.9941, 0.0019], ["Ga", 0.6658, 0.3246, 0.9979], ["Ga", 0.8267, 0.6577, 1.0], ["Ga", 0.8327, 0.1605, 0.0018], ["N", 0.162, 0.6642, 0.0157], ["N", 0.3289, 0.997, 0.0133], ["N", 0.163, 0.164, 0.0155], ["N", 0.3334, 0.4996, 0.0138], ["N", 0.5014, 0.8306, 0.014], ["N", 0.5, 0.3268, 0.013], ["N", 0.662, 0.664, 0.0125], ["N", 0.8267, 0.9918, 0.014], ["N", 0.665, 0.1619, 0.0145], ["N", 0.8296, 0.4914, 0.0132], ["N", 0.9926, 0.8272, 0.0137], ["N", 0.9967, 0.3298, 0.0144], ["Ga", 0.1659, 0.6663, 0.0567], ["Ga", 0.3329, 0.9996, 0.0559], ["Ga", 0.1664, 0.1663, 0.0568], ["Ga", 0.3342, 0.5003, 0.0561], ["Ga", 0.5018, 0.8333, 0.0558], ["Ga", 0.501, 0.3327, 0.0554], ["Ga", 0.666, 0.6674, 0.0549], ["Ga", 0.8314, 0.998, 0.0558], ["Ga", 0.6667, 0.167, 0.056], ["Ga", 0.8326, 0.4984, 0.0555], ["Ga", 0.9988, 0.8321, 0.056], ["Ga", 0.9993, 0.3331, 0.0563], ["N", 0.0, 0.5, 0.0696], ["N", 0.1667, 0.8333, 0.0696], ["N", 0.0, 0.0, 0.0696], ["N", 0.1667, 0.3333, 0.0696], ["N", 0.3333, 0.6667, 0.0696], ["N", 0.3333, 0.1667, 0.0696], ["N", 0.5, 0.5, 0.0696], ["N", 0.6667, 0.8333, 0.0696], ["N", 0.5, 0.0, 0.0696], ["N", 0.6667, 0.3333, 0.0696], ["N", 0.8333, 0.6667, 0.0696], ["N", 0.8333, 0.1667, 0.0696], ["Ga", 0.0, 0.5, 0.1117], ["Ga", 0.1667, 0.8333, 0.1117], ["Ga", 0.0, 0.0, 0.1117], ["Ga", 0.1667, 0.3333, 0.1117], ["Ga", 0.3333, 0.6667, 0.1117], ["Ga", 0.3333, 0.1667, 0.1117], ["Ga", 0.5, 0.5, 0.1117], ["Ga", 0.6667, 0.8333, 0.1117], ["Ga", 0.5, 0.0, 0.1117], ["Ga", 0.6667, 0.3333, 0.1117], ["Ga", 0.8333, 0.6667, 0.1117], ["Ga", 0.8333, 0.1667, 0.1117], ["N", 0.1667, 0.6667, 0.1254], ["N", 0.3333, 1.0, 0.1254], ["N", 0.1667, 0.1667, 0.1254], ["N", 0.3333, 0.5, 0.1254], ["N", 0.5, 0.8333, 0.1254], ["N", 0.5, 0.3333, 0.1254], ["N", 0.6667, 0.6667, 0.1254], ["N", 0.8333, 1.0, 0.1254], ["N", 0.6667, 0.1667, 0.1254], ["N", 0.8333, 0.5, 0.1254], ["N", 0.0, 0.8333, 0.1254], ["N", 1.0, 0.3333, 0.1254], ["Ga", 0.1667, 0.6667, 0.1675], ["Ga", 0.3333, 1.0, 0.1675], ["Ga", 0.1667, 0.1667, 0.1675], ["Ga", 0.3333, 0.5, 0.1675], ["Ga", 0.5, 0.8333, 0.1675], ["Ga", 0.5, 0.3333, 0.1675], ["Ga", 0.6667, 0.6667, 0.1675], ["Ga", 0.8333, 1.0, 0.1675], ["Ga", 0.6667, 0.1667, 0.1675], ["Ga", 0.8333, 0.5, 0.1675], ["Ga", 0.0, 0.8333, 0.1675], ["Ga", 1.0, 0.3333, 0.1675], ["N", 0.0, 0.5, 0.1813], ["N", 0.1667, 0.8333, 0.1813], ["N", 0.0, 0.0, 0.1813], ["N", 0.1667, 0.3333, 0.1813], ["N", 0.3333, 0.6667, 0.1813], ["N", 0.3333, 0.1667, 0.1813], ["N", 0.5, 0.5, 0.1813], ["N", 0.6667, 0.8333, 0.1813], ["N", 0.5, 0.0, 0.1813], ["N", 0.6667, 0.3333, 0.1813], ["N", 0.8333, 0.6667, 0.1813], ["N", 0.8333, 0.1667, 0.1813], ["Ga", 0.0, 0.5, 0.2234], ["Ga", 0.1667, 0.8333, 0.2234], ["Ga", 0.0, 0.0, 0.2234], ["Ga", 0.1667, 0.3333, 0.2234], ["Ga", 0.3333, 0.6667, 0.2234], ["Ga", 0.3333, 0.1667, 0.2234], ["Ga", 0.5, 0.5, 0.2234], ["Ga", 0.6667, 0.8333, 0.2234], ["Ga", 0.5, 0.0, 0.2234], ["Ga", 0.6667, 0.3333, 0.2234], ["Ga", 0.8333, 0.6667, 0.2234], ["Ga", 0.8333, 0.1667, 0.2234], ["N", 0.1667, 0.6667, 0.2371], ["N", 0.3333, 1.0, 0.2371], ["N", 0.1667, 0.1667, 0.2371], ["N", 0.3333, 0.5, 0.2371], ["N", 0.5, 0.8333, 0.2371], ["N", 0.5, 0.3333, 0.2371], ["N", 0.6667, 0.6667, 0.2371], ["N", 0.8333, 1.0, 0.2371], ["N", 0.6667, 0.1667, 0.2371], ["N", 0.8333, 0.5, 0.2371], ["N", 0.0, 0.8333, 0.2371], ["N", 1.0, 0.3333, 0.2371], ["H", 0.3333, 1.0, 0.2591], ["H", 0.1667, 0.1667, 0.2591], ["H", 0.3333, 0.5, 0.2591], ["H", 0.5, 0.8333, 0.2591], ["H", 0.6667, 0.6667, 0.2591], ["H", 0.6667, 0.1667, 0.2591], ["H", 0.8333, 0.5, 0.2591], ["H", 0.0, 0.8333, 0.2591], ["H", 1.0, 0.3333, 0.2591], ["O", 0.7775, 0.7965, 0.6856], ["O", 0.7986, 0.1171, 0.7143], ["O", 0.7639, 0.6039, 0.7846], ["Pr", 0.1748, 0.1945, 0.7705], ["O", 0.8913, 0.7891, 0.9198], ["O", 0.5149, 0.0065, 0.962], ["Si", 0.8339, 0.3421, 0.6542], ["Pr", 0.8508, 0.9781, 0.9192], ["O", 0.8985, 0.3621, 0.7438], ["Si", 0.5313, 0.8401, 0.6524], ["Si", 0.3679, 0.7481, 0.7481], ["O", 0.0058, 0.027, 0.9629], ["Pr", 0.471, 0.8014, 0.9227], ["Pr", 0.7298, 0.8807, 0.7263], ["O", 0.8144, 0.144, 0.9618], ["O", 0.0341, 0.8281, 0.8396], ["O", 0.0199, 0.8277, 0.7839], ["Pr", 0.4326, 0.1467, 0.9249], ["Si", 0.4881, 0.2519, 0.7369], ["Si", 0.0692, 0.7665, 0.8117], ["O", 0.1872, 0.8303, 0.6415], ["O", 0.3173, 0.4198, 0.7547], ["O", 0.2574, 0.8038, 0.7485], ["Pr", 0.5796, 0.449, 0.8676], ["O", 0.2289, 0.8121, 0.8089], ["Pr", 0.1962, 0.1601, 0.8711], ["O", 0.6602, 0.8527, 0.885], ["O", 0.3094, 0.1297, 0.802], ["O", 0.3023, 0.1153, 0.6443], ["O", 0.6451, 0.0737, 0.9169], ["O", 0.6995, 0.3545, 0.6432], ["Si", 0.612, 0.7254, 0.8621], ["O", 0.0489, 0.3356, 0.7008], ["Pr", 0.4276, 0.9992, 0.7821], ["O", 0.6615, 0.8342, 0.9556], ["O", 0.3889, 0.6998, 0.6411], ["O", 0.1111, 0.6061, 0.859], ["O", 0.3314, 0.956, 0.6881], ["O", 0.5545, 0.3879, 0.7573], ["O", 0.5306, 0.9787, 0.6407], ["O", 0.5144, 0.2836, 0.7027], ["O", 0.8343, 0.4435, 0.8591], ["O", 0.977, 0.3711, 0.8241], ["O", 0.6607, 0.2716, 0.958], ["Si", 0.9795, 0.5046, 0.84], ["Si", 0.7878, 0.6318, 0.9298], ["Pr", 0.6061, 0.0778, 0.8615], ["O", 0.7872, 0.8442, 0.7762], ["O", 0.6691, 0.8322, 0.6382], ["O", 0.8847, 0.7476, 0.7354], ["Si", 0.8083, 0.3982, 0.8944], ["O", 0.4618, 0.5886, 0.8676], ["Pr", 0.1259, 0.4179, 0.9151], ["O", 0.7359, 0.6856, 0.859], ["O", 0.0537, 0.1703, 0.8184], ["O", 0.4075, 0.3405, 0.9079], ["O", 0.9786, 0.982, 0.8751], ["O", 0.0426, 0.5175, 0.9614], ["O", 0.897, 0.3303, 0.904], ["O", 0.8286, 0.2014, 0.6427], ["Pr", 0.0722, 0.7929, 0.8895], ["Si", 0.8147, 0.8322, 0.6528], ["O", 0.3888, 0.6895, 0.7788], ["O", 0.168, 0.3488, 0.6442], ["Si", 0.4464, 0.2394, 0.8196], ["O", 0.5823, 0.1776, 0.7453], ["O", 0.1412, 0.8022, 0.9617], ["O", 0.3264, 0.1319, 0.7435], ["O", 0.3739, 0.5517, 0.9239], ["Pr", 0.5677, 0.0771, 0.6972], ["O", 0.9707, 0.5915, 0.8119], ["Si", 0.9902, 0.2436, 0.84], ["O", 0.6052, 0.7746, 0.8291], ["Si", 0.8609, 0.7516, 0.7691], ["O", 0.4309, 0.1985, 0.8537], ["O", 0.6408, 0.2977, 0.8941], ["O", 0.34, 0.4323, 0.6958], ["Si", 0.1636, 0.6748, 0.952], ["O", 0.0993, 0.3135, 0.8665], ["O", 0.1586, 0.3128, 0.9631], ["Pr", 0.203, 0.5343, 0.6724], ["O", 0.6284, 0.5752, 0.9173], ["O", 0.5083, 0.4974, 0.6426], ["O", 0.5078, 0.9573, 0.8216], ["O", 0.982, 0.48, 0.6439], ["O", 0.1099, 0.1775, 0.9181], ["Si", 0.6718, 0.1311, 0.9498], ["O", 0.2442, 0.0119, 0.8993], ["Pr", 0.6129, 0.5079, 0.6805], ["Si", 0.2388, 0.9656, 0.6619], ["O", 0.8473, 0.5476, 0.9095], ["O", 0.3137, 0.6992, 0.9644], ["O", 0.1095, 0.9599, 0.6802], ["O", 0.5185, 0.8892, 0.7412], ["O", 0.7901, 0.601, 0.9627], ["Pr", 0.8681, 0.9165, 0.8318], ["O", 0.5475, 0.6178, 0.7299], ["O", 0.2797, 0.1512, 0.961], ["O", 0.5547, 0.8552, 0.6859], ["O", 0.8173, 0.6966, 0.6403], ["O", 0.3137, 0.6225, 0.7231], ["Si", 0.465, 0.4784, 0.9294], ["O", 0.4761, 0.4419, 0.9619], ["O", 0.5859, 0.2371, 0.8085], ["O", 0.834, 0.118, 0.8474], ["O", 0.9434, 0.9819, 0.6421], ["O", 0.4692, 0.3977, 0.8191], ["O", 0.417, 0.8709, 0.8777], ["Pr", 0.7602, 0.39, 0.7761], ["Si", 0.8964, 0.2867, 0.7145], ["Pr", 0.1246, 0.1805, 0.6815], ["O", 0.0593, 0.0751, 0.7309], ["Pr", 0.5348, 0.5824, 0.785], ["O", 0.1819, 0.6729, 0.9175], ["Si", 0.3793, 0.5152, 0.7261], ["Pr", 0.1317, 0.899, 0.7262], ["O", 0.8171, 0.3355, 0.6893], ["Si", 0.1443, 0.1668, 0.9516], ["Pr", 0.3547, 0.7324, 0.8372]]}, "structure_after_r2scan": {"lattice_angstrom": [[9.567, 5.524, 0.0], [-9.567, 5.524, 0.0], [0.0, 0.0, 46.511]], "sites_fractional": [["Ga", 0.0007, 0.5001, 0.6035], ["Ga", 0.1689, 0.8341, 0.6031], ["Ga", 0.9968, 0.0009, 0.6033], ["Ga", 0.1685, 0.3367, 0.6052], ["Ga", 0.3412, 0.6708, 0.6017], ["Ga", 0.3312, 0.1619, 0.6055], ["Ga", 0.5, 0.5004, 0.6046], ["Ga", 0.6685, 0.8337, 0.5972], ["Ga", 0.5044, 0.0025, 0.6023], ["Ga", 0.6672, 0.3371, 0.6038], ["Ga", 0.8332, 0.669, 0.6019], ["Ga", 0.8332, 0.1707, 0.6037], ["N", 0.1688, 0.6658, 0.5905], ["N", 0.3364, 0.0005, 0.5895], ["N", 0.1665, 0.1673, 0.5912], ["N", 0.3344, 0.5012, 0.5896], ["N", 0.5021, 0.8362, 0.5873], ["N", 0.4974, 0.33, 0.5909], ["N", 0.6655, 0.6645, 0.5877], ["N", 0.8343, 0.0061, 0.5884], ["N", 0.6675, 0.1713, 0.5893], ["N", 0.8359, 0.5035, 0.5897], ["N", 0.0026, 0.8366, 0.5895], ["N", 0.002, 0.3351, 0.5896], ["Ga", 0.1666, 0.6662, 0.5478], ["Ga", 0.334, 0.0008, 0.5477], ["Ga", 0.1671, 0.1673, 0.5485], ["Ga", 0.3334, 0.4995, 0.5478], ["Ga", 0.4994, 0.8339, 0.5461], ["Ga", 0.4994, 0.3324, 0.5484], ["Ga", 0.6659, 0.6648, 0.5465], ["Ga", 0.8347, 0.0025, 0.5468], ["Ga", 0.667, 0.1675, 0.5476], ["Ga", 0.8337, 0.5002, 0.5476], ["Ga", 0.0005, 0.834, 0.5475], ["Ga", 0.0008, 0.3335, 0.5479], ["N", 0.0, 0.5, 0.5336], ["N", 0.1667, 0.8333, 0.5336], ["N", 0.0, 0.0, 0.5336], ["N", 0.1667, 0.3333, 0.5336], ["N", 0.3333, 0.6667, 0.5336], ["N", 0.3333, 0.1667, 0.5336], ["N", 0.5, 0.5, 0.5336], ["N", 0.6667, 0.8333, 0.5336], ["N", 0.5, 0.0, 0.5336], ["N", 0.6667, 0.3333, 0.5336], ["N", 0.8333, 0.6667, 0.5336], ["N", 0.8333, 0.1667, 0.5336], ["Ga", 0.0, 0.5, 0.4916], ["Ga", 0.1667, 0.8333, 0.4916], ["Ga", 0.0, 0.0, 0.4916], ["Ga", 0.1667, 0.3333, 0.4916], ["Ga", 0.3333, 0.6667, 0.4916], ["Ga", 0.3333, 0.1667, 0.4916], ["Ga", 0.5, 0.5, 0.4916], ["Ga", 0.6667, 0.8333, 0.4916], ["Ga", 0.5, 0.0, 0.4916], ["Ga", 0.6667, 0.3333, 0.4916], ["Ga", 0.8333, 0.6667, 0.4916], ["Ga", 0.8333, 0.1667, 0.4916], ["N", 0.1667, 0.6667, 0.4778], ["N", 0.3333, 1.0, 0.4778], ["N", 0.1667, 0.1667, 0.4778], ["N", 0.3333, 0.5, 0.4778], ["N", 0.5, 0.8333, 0.4778], ["N", 0.5, 0.3333, 0.4778], ["N", 0.6667, 0.6667, 0.4778], ["N", 0.8333, 1.0, 0.4778], ["N", 0.6667, 0.1667, 0.4778], ["N", 0.8333, 0.5, 0.4778], ["N", 0.0, 0.8333, 0.4778], ["N", 1.0, 0.3333, 0.4778], ["Ga", 0.1667, 0.6667, 0.4357], ["Ga", 0.3333, 1.0, 0.4357], ["Ga", 0.1667, 0.1667, 0.4357], ["Ga", 0.3333, 0.5, 0.4357], ["Ga", 0.5, 0.8333, 0.4357], ["Ga", 0.5, 0.3333, 0.4357], ["Ga", 0.6667, 0.6667, 0.4357], ["Ga", 0.8333, 1.0, 0.4357], ["Ga", 0.6667, 0.1667, 0.4357], ["Ga", 0.8333, 0.5, 0.4357], ["Ga", 0.0, 0.8333, 0.4357], ["Ga", 1.0, 0.3333, 0.4357], ["N", 0.0, 0.5, 0.422], ["N", 0.1667, 0.8333, 0.422], ["N", 0.0, 0.0, 0.422], ["N", 0.1667, 0.3333, 0.422], ["N", 0.3333, 0.6667, 0.422], ["N", 0.3333, 0.1667, 0.422], ["N", 0.5, 0.5, 0.422], ["N", 0.6667, 0.8333, 0.422], ["N", 0.5, 0.0, 0.422], ["N", 0.6667, 0.3333, 0.422], ["N", 0.8333, 0.6667, 0.422], ["N", 0.8333, 0.1667, 0.422], ["Ga", 0.0, 0.5, 0.3799], ["Ga", 0.1667, 0.8333, 0.3799], ["Ga", 0.0, 0.0, 0.3799], ["Ga", 0.1667, 0.3333, 0.3799], ["Ga", 0.3333, 0.6667, 0.3799], ["Ga", 0.3333, 0.1667, 0.3799], ["Ga", 0.5, 0.5, 0.3799], ["Ga", 0.6667, 0.8333, 0.3799], ["Ga", 0.5, 0.0, 0.3799], ["Ga", 0.6667, 0.3333, 0.3799], ["Ga", 0.8333, 0.6667, 0.3799], ["Ga", 0.8333, 0.1667, 0.3799], ["N", 0.1667, 0.6667, 0.3661], ["N", 0.3333, 1.0, 0.3661], ["N", 0.1667, 0.1667, 0.3661], ["N", 0.3333, 0.5, 0.3661], ["N", 0.5, 0.8333, 0.3661], ["N", 0.5, 0.3333, 0.3661], ["N", 0.6667, 0.6667, 0.3661], ["N", 0.8333, 1.0, 0.3661], ["N", 0.6667, 0.1667, 0.3661], ["N", 0.8333, 0.5, 0.3661], ["N", 0.0, 0.8333, 0.3661], ["N", 1.0, 0.3333, 0.3661], ["H", 0.3333, 1.0, 0.3442], ["H", 0.1667, 0.1667, 0.3442], ["H", 0.3333, 0.5, 0.3442], ["H", 0.5, 0.8333, 0.3442], ["H", 0.6667, 0.6667, 0.3442], ["H", 0.6667, 0.1667, 0.3442], ["H", 0.8333, 0.5, 0.3442], ["H", 0.0, 0.8333, 0.3442], ["H", 1.0, 0.3333, 0.3442], ["Ga", 0.0024, 0.4998, 0.9999], ["Ga", 0.1618, 0.8316, 0.001], ["Ga", 0.9978, 0.9998, 0.0018], ["Ga", 0.1677, 0.3368, 0.0023], ["Ga", 0.3337, 0.6711, 0.0023], ["Ga", 0.33, 0.167, 0.0007], ["Ga", 0.5005, 0.4975, 0.9989], ["Ga", 0.6665, 0.8338, 0.9948], ["Ga", 0.4983, 0.9969, 0.0014], ["Ga", 0.6681, 0.3284, 0.9981], ["Ga", 0.8293, 0.6611, 0.9998], ["Ga", 0.8344, 0.1632, 0.0013], ["N", 0.1644, 0.6666, 0.0156], ["N", 0.3309, 0.9997, 0.0132], ["N", 0.1664, 0.1677, 0.0153], ["N", 0.3362, 0.5032, 0.0136], ["N", 0.5042, 0.8342, 0.0139], ["N", 0.502, 0.3303, 0.0128], ["N", 0.6643, 0.6668, 0.0123], ["N", 0.8299, 0.9954, 0.0138], ["N", 0.667, 0.1646, 0.0144], ["N", 0.8328, 0.4947, 0.0131], ["N", 0.9948, 0.8308, 0.0136], ["N", 0.9988, 0.3325, 0.014], ["Ga", 0.1661, 0.6664, 0.0565], ["Ga", 0.3331, 1.0, 0.0557], ["Ga", 0.1667, 0.1667, 0.0566], ["Ga", 0.3345, 0.5009, 0.0558], ["Ga", 0.5021, 0.8338, 0.0555], ["Ga", 0.5011, 0.3332, 0.0552], ["Ga", 0.6661, 0.6678, 0.0546], ["Ga", 0.8316, 0.9984, 0.0555], ["Ga", 0.6669, 0.1671, 0.0559], ["Ga", 0.8331, 0.4988, 0.0552], ["Ga", 0.9988, 0.8325, 0.0558], ["Ga", 0.9994, 0.3334, 0.056], ["N", 0.0, 0.5, 0.0696], ["N", 0.1667, 0.8333, 0.0696], ["N", 0.0, 0.0, 0.0696], ["N", 0.1667, 0.3333, 0.0696], ["N", 0.3333, 0.6667, 0.0696], ["N", 0.3333, 0.1667, 0.0696], ["N", 0.5, 0.5, 0.0696], ["N", 0.6667, 0.8333, 0.0696], ["N", 0.5, 0.0, 0.0696], ["N", 0.6667, 0.3333, 0.0696], ["N", 0.8333, 0.6667, 0.0696], ["N", 0.8333, 0.1667, 0.0696], ["Ga", 0.0, 0.5, 0.1117], ["Ga", 0.1667, 0.8333, 0.1117], ["Ga", 0.0, 0.0, 0.1117], ["Ga", 0.1667, 0.3333, 0.1117], ["Ga", 0.3333, 0.6667, 0.1117], ["Ga", 0.3333, 0.1667, 0.1117], ["Ga", 0.5, 0.5, 0.1117], ["Ga", 0.6667, 0.8333, 0.1117], ["Ga", 0.5, 0.0, 0.1117], ["Ga", 0.6667, 0.3333, 0.1117], ["Ga", 0.8333, 0.6667, 0.1117], ["Ga", 0.8333, 0.1667, 0.1117], ["N", 0.1667, 0.6667, 0.1254], ["N", 0.3333, 1.0, 0.1254], ["N", 0.1667, 0.1667, 0.1254], ["N", 0.3333, 0.5, 0.1254], ["N", 0.5, 0.8333, 0.1254], ["N", 0.5, 0.3333, 0.1254], ["N", 0.6667, 0.6667, 0.1254], ["N", 0.8333, 1.0, 0.1254], ["N", 0.6667, 0.1667, 0.1254], ["N", 0.8333, 0.5, 0.1254], ["N", 0.0, 0.8333, 0.1254], ["N", 1.0, 0.3333, 0.1254], ["Ga", 0.1667, 0.6667, 0.1675], ["Ga", 0.3333, 1.0, 0.1675], ["Ga", 0.1667, 0.1667, 0.1675], ["Ga", 0.3333, 0.5, 0.1675], ["Ga", 0.5, 0.8333, 0.1675], ["Ga", 0.5, 0.3333, 0.1675], ["Ga", 0.6667, 0.6667, 0.1675], ["Ga", 0.8333, 1.0, 0.1675], ["Ga", 0.6667, 0.1667, 0.1675], ["Ga", 0.8333, 0.5, 0.1675], ["Ga", 0.0, 0.8333, 0.1675], ["Ga", 1.0, 0.3333, 0.1675], ["N", 0.0, 0.5, 0.1813], ["N", 0.1667, 0.8333, 0.1813], ["N", 0.0, 0.0, 0.1813], ["N", 0.1667, 0.3333, 0.1813], ["N", 0.3333, 0.6667, 0.1813], ["N", 0.3333, 0.1667, 0.1813], ["N", 0.5, 0.5, 0.1813], ["N", 0.6667, 0.8333, 0.1813], ["N", 0.5, 0.0, 0.1813], ["N", 0.6667, 0.3333, 0.1813], ["N", 0.8333, 0.6667, 0.1813], ["N", 0.8333, 0.1667, 0.1813], ["Ga", 0.0, 0.5, 0.2234], ["Ga", 0.1667, 0.8333, 0.2234], ["Ga", 0.0, 0.0, 0.2234], ["Ga", 0.1667, 0.3333, 0.2234], ["Ga", 0.3333, 0.6667, 0.2234], ["Ga", 0.3333, 0.1667, 0.2234], ["Ga", 0.5, 0.5, 0.2234], ["Ga", 0.6667, 0.8333, 0.2234], ["Ga", 0.5, 0.0, 0.2234], ["Ga", 0.6667, 0.3333, 0.2234], ["Ga", 0.8333, 0.6667, 0.2234], ["Ga", 0.8333, 0.1667, 0.2234], ["N", 0.1667, 0.6667, 0.2371], ["N", 0.3333, 1.0, 0.2371], ["N", 0.1667, 0.1667, 0.2371], ["N", 0.3333, 0.5, 0.2371], ["N", 0.5, 0.8333, 0.2371], ["N", 0.5, 0.3333, 0.2371], ["N", 0.6667, 0.6667, 0.2371], ["N", 0.8333, 1.0, 0.2371], ["N", 0.6667, 0.1667, 0.2371], ["N", 0.8333, 0.5, 0.2371], ["N", 0.0, 0.8333, 0.2371], ["N", 1.0, 0.3333, 0.2371], ["H", 0.3333, 1.0, 0.2591], ["H", 0.1667, 0.1667, 0.2591], ["H", 0.3333, 0.5, 0.2591], ["H", 0.5, 0.8333, 0.2591], ["H", 0.6667, 0.6667, 0.2591], ["H", 0.6667, 0.1667, 0.2591], ["H", 0.8333, 0.5, 0.2591], ["H", 0.0, 0.8333, 0.2591], ["H", 1.0, 0.3333, 0.2591], ["O", 0.7736, 0.7914, 0.6856], ["O", 0.8014, 0.1175, 0.7142], ["O", 0.7765, 0.6124, 0.783], ["Pr", 0.1895, 0.2119, 0.772], ["O", 0.905, 0.8022, 0.9207], ["O", 0.5179, 0.0125, 0.9615], ["Si", 0.8355, 0.3438, 0.6547], ["Pr", 0.8619, 0.9864, 0.9192], ["O", 0.9064, 0.3633, 0.744], ["Si", 0.5327, 0.8429, 0.6529], ["Si", 0.3766, 0.7617, 0.7481], ["O", 0.0147, 0.0374, 0.9628], ["Pr", 0.4766, 0.8167, 0.9222], ["Pr", 0.7343, 0.8856, 0.7262], ["O", 0.8168, 0.1502, 0.9613], ["O", 0.0448, 0.841, 0.8393], ["O", 0.0279, 0.844, 0.7841], ["Pr", 0.4487, 0.1705, 0.9235], ["Si", 0.4983, 0.264, 0.7364], ["Si", 0.081, 0.7812, 0.8112], ["O", 0.1844, 0.8342, 0.642], ["O", 0.3288, 0.4353, 0.7558], ["O", 0.2672, 0.8183, 0.749], ["Pr", 0.591, 0.4674, 0.8669], ["O", 0.2411, 0.8298, 0.8081], ["Pr", 0.2072, 0.1698, 0.871], ["O", 0.6671, 0.8583, 0.8884], ["O", 0.3239, 0.1473, 0.8021], ["O", 0.3016, 0.1183, 0.6447], ["O", 0.6456, 0.0882, 0.9162], ["O", 0.7035, 0.3602, 0.6435], ["Si", 0.6247, 0.744, 0.8627], ["O", 0.0503, 0.3364, 0.7], ["Pr", 0.4351, 0.015, 0.7815], ["O", 0.668, 0.8438, 0.9555], ["O", 0.3886, 0.7029, 0.6418], ["O", 0.1278, 0.6275, 0.8577], ["O", 0.3314, 0.9611, 0.6887], ["O", 0.566, 0.4018, 0.7564], ["O", 0.5322, 0.9813, 0.641], ["O", 0.5204, 0.292, 0.7021], ["O", 0.8503, 0.4639, 0.8584], ["O", 0.993, 0.386, 0.8247], ["O", 0.6629, 0.2779, 0.9584], ["Si", 0.9955, 0.5223, 0.8392], ["Si", 0.8004, 0.6437, 0.9295], ["Pr", 0.6178, 0.0947, 0.8607], ["O", 0.7852, 0.8448, 0.7759], ["O", 0.6689, 0.8327, 0.6384], ["O", 0.8983, 0.7662, 0.7348], ["Si", 0.8231, 0.4156, 0.8934], ["O", 0.473, 0.6055, 0.8654], ["Pr", 0.1378, 0.4268, 0.9154], ["O", 0.748, 0.7035, 0.8587], ["O", 0.0676, 0.1829, 0.8192], ["O", 0.4169, 0.3569, 0.9066], ["O", 0.9878, 0.9901, 0.8756], ["O", 0.0513, 0.5228, 0.9609], ["O", 0.9101, 0.3469, 0.9035], ["O", 0.8291, 0.2038, 0.6425], ["Pr", 0.0808, 0.8059, 0.8888], ["Si", 0.8144, 0.8313, 0.6531], ["O", 0.4042, 0.7051, 0.7784], ["O", 0.172, 0.3508, 0.6443], ["Si", 0.4619, 0.2573, 0.8195], ["O", 0.592, 0.1897, 0.7451], ["O", 0.1411, 0.8042, 0.9619], ["O", 0.337, 0.1448, 0.744], ["O", 0.3883, 0.5699, 0.9232], ["Pr", 0.5698, 0.0775, 0.6987], ["O", 0.984, 0.6055, 0.8107], ["Si", 0.0035, 0.2573, 0.8408], ["O", 0.6261, 0.8095, 0.8312], ["Si", 0.8703, 0.763, 0.7685], ["O", 0.4446, 0.2181, 0.8537], ["O", 0.655, 0.3174, 0.8931], ["O", 0.3429, 0.4381, 0.6969], ["Si", 0.1694, 0.6817, 0.9514], ["O", 0.1129, 0.3253, 0.8674], ["O", 0.1672, 0.3216, 0.9628], ["Pr", 0.2053, 0.5338, 0.6727], ["O", 0.6413, 0.5859, 0.9166], ["O", 0.5035, 0.4972, 0.6428], ["O", 0.5207, 0.977, 0.8205], ["O", 0.9858, 0.4819, 0.6448], ["O", 0.1199, 0.1884, 0.9178], ["Si", 0.6744, 0.1387, 0.9494], ["O", 0.2572, 0.0242, 0.8992], ["Pr", 0.618, 0.5157, 0.6808], ["Si", 0.2376, 0.969, 0.6627], ["O", 0.8641, 0.5641, 0.9093], ["O", 0.3203, 0.7095, 0.9642], ["O", 0.11, 0.9659, 0.681], ["O", 0.5262, 0.9032, 0.7403], ["O", 0.7975, 0.6086, 0.9624], ["Pr", 0.8797, 0.9303, 0.8317], ["O", 0.5545, 0.6273, 0.7293], ["O", 0.2902, 0.1613, 0.9604], ["O", 0.5589, 0.8595, 0.6863], ["O", 0.8155, 0.6945, 0.6405], ["O", 0.3195, 0.633, 0.7232], ["Si", 0.4771, 0.4942, 0.9284], ["O", 0.4843, 0.4525, 0.9609], ["O", 0.5997, 0.2521, 0.8085], ["O", 0.8466, 0.1321, 0.8481], ["O", 0.9431, 0.9797, 0.6422], ["O", 0.4881, 0.4171, 0.8185], ["O", 0.4327, 0.8867, 0.877], ["Pr", 0.7686, 0.399, 0.7755], ["Si", 0.8992, 0.2868, 0.7145], ["Pr", 0.1434, 0.1935, 0.6832], ["O", 0.0731, 0.0936, 0.7319], ["Pr", 0.5495, 0.5947, 0.7836], ["O", 0.1907, 0.6835, 0.917], ["Si", 0.3855, 0.5265, 0.7266], ["Pr", 0.1428, 0.9174, 0.7273], ["O", 0.8159, 0.3335, 0.6897], ["Si", 0.154, 0.1759, 0.9511], ["Pr", 0.3728, 0.7538, 0.8359]]}, "definitions": "The barrier for holes is the channel's valence edge less the insulator's, and that for electrons is the insulator's conduction edge less the channel's. By our own rule, the glass's valence edge passes over one filled level for every 20 anions, which in oxides usually puts it 0.2 to 0.7 eV under the highest, and with nitrogen can put it further. Its conduction edge passes over up to as many empty levels that are spread over fewer than ten atoms.", "run_times": ["r²SCAN and HSE06 on the channel's crystal in our DFT code (4 atoms): 11 s on 16 vCPUs (Intel Xeon).", "melt, quench and vibrations of the glass with PET-MAD, 6 runs (99 atoms): 2,233 to 3,428 s each on 4 vCPUs (AMD EPYC).", "r²SCAN relaxation of the glass in our DFT code, 6 runs (99 atoms): 174 to 683 s each on 16 vCPUs (AMD EPYC, Intel Xeon).", "levels of the glass in our DFT code, once with HSE06 and twice with dielectric-dependent PBE0, 6 runs (99 atoms): 172 to 386 s each on 16 vCPUs (AMD EPYC, Intel Xeon).", "melt and quench of the insulator on the channel with PET-MAD, 10 runs (287 atoms): 838 to 1,955 s each on 16 vCPUs (AMD EPYC, Intel Xeon).", "r²SCAN relaxation of the stack in our DFT code, 10 runs (377 atoms): 480 to 1,326 s each on 16 vCPUs (AMD EPYC, Intel Xeon)."]}